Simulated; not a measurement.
{"formula": "KAtF2", "space_group": "R-3m", "property": "refractive index and optical absorption", "method": {"name": "r²SCAN by independent particles, moved to HSE06's gap, without excitons, local fields, phonons or spin–orbit coupling", "program": "dft", "known_error": "In our tests on 54 crystals with direct gaps over 1.2 eV, it missed the refractive index measured below the gap by 3% on average, while Abbe numbers were about a quarter too high, and absorption near the edge was often only half the measured."}, "notes": ["If p, d or f levels of At form a band edge, spin–orbit coupling mixes them, which can brighten a weak or forbidden transition, though not one that parity forbids, and can shrink the spread between polarisations.", "The onsets share the error of HSE06's gap. We have no test against measurement on compounds of Po or At, and in our tests on 56 of Tl, Pb or Bi, HSE06 without spin–orbit coupling missed the measured gap by 0.5 eV on average, and was usually too wide.", "Coordinates of k are in the reciprocal axes of the conventional cell.", "The remaining notes are on the crystal's structure and ground state.", "Nearly all the compounds of At from which the hull is built are copies of like elements' compounds, so a missing competing phase is likelier than usual.", "Spin–orbit coupling, left out unless a result names it, is strong in At. In our r²SCAN tests it raised four astatides' formation energies by 0.2 eV per At atom, lowered KAtF₄'s by as much, and narrowed the astatides' gaps by up to 0.9 eV.", "The gap of a halide in r²SCAN is typically 25 to 35% too narrow, by our tests.", "With spin–orbit coupling a gap in r²SCAN is usually too narrow, so it needn't be nearer the real one than the gap without."], "caution": "Some of these results are doubtful; see the notes after them.", "values": {"refractive_index_at_long_wavelengths": 1.65, "electronic_permittivity": 2.72, "refractive_index_at_589_nm": 1.68, "refractive_index_at_589_nm_by_polarisation": {"across c": 1.62, "along c": 1.8}, "birefringence_at_long_wavelengths": 0.163, "birefringence_at_589_nm": 0.173, "abbe_number": null, "onset_of_direct_absorption_at_1_per_μm_eV": 4.95, "onset_above_band_gap_eV": 2.63, "onset_of_direct_absorption_at_10_per_μm_eV": 5.54, "direct_absorption_at_589_nm_per_μm": 0, "efficiency_of_an_ideal_solar_cell_0.5_μm_thick_by_direct_absorption_percent": 0.5}, "structure": {"cell": {"a": 4.414, "c": 19.074}, "sites": [["K", "3a", 0, 0, 0], ["At", "3b", 0, 0, 0.5], ["F", "6c", 0, 0, 0.3847]], "relaxed_in": "r²SCAN", "starting_structure": "a guess, made by putting other elements into another crystal's structure, with its cell estimated from like compounds, by learned potentials and a fit to DFT's volumes"}, "ground_state": {"method": "r²SCAN", "program": "dft", "energy_above_hull_meV_per_atom": 98, "magnetic_order": "none"}, "notes_on_the_results": {"notes": ["Every transition is moved up by 0.83 eV, which makes the least direct gap 2.36 eV, as in HSE06. The band gap in HSE06 is 2.32 eV, and without phonons nothing is absorbed between the two.", "The transition across r²SCAN's least direct gap, at the zone-boundary point k = (0, 0, 1.5), is forbidden or nearly so: its Kane energy 2|p|²/m is under 0.01 eV. No transition at that point up to 3.0 eV higher has a mean Kane energy of 1 eV.", "Direct absorption that is under 1 per μm, but can still matter in a thick piece, begins at the least direct gap of 2.36 eV.", "Some polarisation reaches 1 per μm at 4.94 eV, and at 6.06 eV all of them do, a spread of 1.12 eV. By axis, it is first reached at 4.94 eV across c and 6.06 eV along c.", "Up to 9 eV, the mean ε₂, smoothed by 0.1 eV, has a peak of 8.8 at 7.3 eV.", "The mean index rises by 0.0239 from 656 to 486 nm, for an Abbe number of 28.5, which doesn't count, since the crystal absorbs at or near those wavelengths.", "Sunlight (AM1.5G) offers 8.6 mA/cm² above the band gap of 2.32 eV, of which a film 500 nm thick on a mirror, with no reflection at its front, absorbs 0.3. With only the radiative loss of a perfect absorber with that gap, a film's efficiency would be 0.5%.", "Spin–orbit coupling, which is left out, narrows the least direct gap by 0.62 eV, and may move the onsets by as much. The absorption at 589 nm could then be much stronger. A solar cell's efficiency could be far from this one."]}, "run_times": {"this_property": ["HSE06 single point with band energies (4 atoms, 196 k-points, bands at 2 k-points): 27 s on 16 vCPUs (Intel Xeon).", "r²SCAN single point with independent-particle optics, 2 runs (4 atoms, 196 k-points): 12 s (1 k-point for the optics, 8 empty bands) and 50 s (20 empty bands, k·p interpolation between the k-points) on 4 vCPUs (Intel Xeon).", "Together these used 11 vCPU-minutes."]}}